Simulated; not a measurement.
{"series": "Selective deposition: nPrCOOH [butanoic acid] on each surface", "what_changes": "the surface", "about": "These values are gathered from the members' own records, and the series may have further members that aren't given here. A pair of members is compared in the methods that have both. The methods disagree on it if two put it in opposite orders, each by more than any stated margin, and it's otherwise too close to tell if one is within that margin. Signs are counted likewise. A percentage is null where the mean size is within the margin. Agreement between methods doesn't show that they're right.", "quantities": [{"quantity": "the whole molecule's adsorption energy, in eV", "methods_and_checks": ["Plane-wave PAW DFT on slabs in the DFT code. Learned potentials proposed the structures, r²SCAN+rVV10 converged them, and any other method is a single point on those. Energies have no zero-point terms. The fastest of the searched reactions is taken for each member, by transition-state theory at 250 °C and 10 Pa, so its sort can change along the series. No rate can exceed the gas's collisions with a site. A star marks what is bound to the surface, and an amorphous face is one small patch, whose sites may not be typical. A product can fall back until its by-product leaves, or until a further step uses it up, which is assumed to take a second. An H atom that splits off an arriving molecule on a metal is assumed not to return. This method's transition states missed our check against measurements: r²SCAN+rVV10 put 18 of 19, mostly of small molecules on silicon and metals, lower against the gas than experiments do, and was off by 0.38 eV on average (76% of their mean size, or 3.7 decades in a rate at 250 °C), and rev-vdW-DF2 by 0.30 eV (59%). A second check judged r²SCAN+rVV10's mean errors by pass marks that we fixed beforehand. Its measurements are mostly of small molecules, and its desorptions mostly of weakly bound ones, near 200 K. The 55 free-energy barriers to desorption from metals were 22% off, mostly too high, which passes, but is no better than guessing one value for all (rev-vdW-DF2 was 30% off, mostly too low, and misses). Without Au and Ag r²SCAN+rVV10's error is 32%, which would miss. The 31 on bare oxides and graphite were 18% off, which passes (rev-vdW-DF2 was 29% off, and misses). The 20 prefactors of desorption were 1.5 decades off, mostly too high, which only just passes, but is no better than guessing one value for all. The 16 free-energy barriers to a first reaction on metals were 26% off, mostly too low, which misses (rev-vdW-DF2 was 26% off, mostly too low, and misses). The 14 free-energy barriers to a layer's decomposition on metals were 51% off, mostly too high, which misses, and is no better than guessing one value for all (rev-vdW-DF2 was 50% off, and misses). The worst was four times too high, in a perfect layer that left its fragments no free site, and 3 more layers gave no value. The 10 chances that a precursor reacts at a collision were 4.2 decades off, too high in 8, which misses, and is no better than guessing one value for all (rev-vdW-DF2 was 4.0 decades off, too high in 8, and misses). About half of those references are our estimates from the dose that saturates a face, whereas the calculation is for its best site. The 12 chances that H₂ or CH₄ reacts at a collision with a metal were 1.6 decades off, too high in 12, which passes (rev-vdW-DF2 was 1.0 decades off, too high in 10, and passes). The 43 full layers' densities were 27% off, which misses. On metals the outcome was right for 42 of 43 molecules that react on heating, and 18 of 27 that leave whole, which misses. Another 5 of its slowest cases hadn't ended. No rate was checked for a precursor of Mo, Ru or Hf, on a native oxide, or for any precursor on a layer. These are calculated steps on ideal slabs, and no forecast of whether or where a film grows, even where the methods agree. A rule that we built on such steps called 22 of 50 published cases of selective deposition rightly (44%), where always saying “no selectivity” gets 25."], "members": [{"member": "amorphous Al₂O₃ with 7.2 OH per nm²", "r²SCAN+rVV10": -1.56, "rev-vdW-DF2": -1.4, "optB88-vdW": -1.56, "HSE06-D3(BJ)": -1.5, "ωB97M-V": -1.49}, {"member": "amorphous HfO₂ with 6.7 OH per nm²", "r²SCAN+rVV10": -1.59, "rev-vdW-DF2": -1.33, "optB88-vdW": -1.56, "HSE06-D3(BJ)": -1.6, "ωB97M-V": -1.61}, {"member": "amorphous SiO₂ with 4.1 OH per nm²", "r²SCAN+rVV10": -1.33, "rev-vdW-DF2": -1.25, "optB88-vdW": -1.48, "HSE06-D3(BJ)": -1.36, "ωB97M-V": -1.31}, {"member": "amorphous Si₃N₄ with 4.3 NH₂ and 4.3 NH per nm²", "r²SCAN+rVV10": -1.13, "rev-vdW-DF2": -1.03, "optB88-vdW": -1.18, "HSE06-D3(BJ)": -1.19, "ωB97M-V": -1.08}, {"member": "bare Cu(111)", "r²SCAN+rVV10": -0.82, "rev-vdW-DF2": -0.58, "optB88-vdW": -0.69}, {"member": "bare Mo(110)", "r²SCAN+rVV10": -2.06, "rev-vdW-DF2": -1.79, "optB88-vdW": -1.84}, {"member": "bare Ru(0001)", "r²SCAN+rVV10": -1.27, "rev-vdW-DF2": -1.04, "optB88-vdW": -1.12}, {"member": "bare TiN(100)", "r²SCAN+rVV10": -1.34, "rev-vdW-DF2": -1.14, "optB88-vdW": -1.27}, {"member": "bare W(110)", "note": "The bound molecule has a bond far longer than in the gas (C–O, by 21%), so it's only loosely called whole.", "r²SCAN+rVV10": -2.26, "rev-vdW-DF2": -1.94, "optB88-vdW": -1.97}, {"member": "methylated amorphous SiO₂ (a model of SiOCH), with 2.8 Si–CH₃ and 1.4 OH per nm²", "r²SCAN+rVV10": -0.97, "rev-vdW-DF2": -0.91, "optB88-vdW": -1.12, "HSE06-D3(BJ)": -1.0, "ωB97M-V": -0.97}], "agreement": {"margin": 0.03, "all methods": {"on_each_member's_sign": {"agree": 10, "disagree": 0}, "on_each_pair's_order": {"agree": 41, "disagree": 2, "too_close_to_tell": 2}}, "rev-vdW-DF2 against r²SCAN+rVV10": {"on_each_member's_sign": {"agree": 10, "disagree": 0}, "on_each_pair's_order": {"agree": 42, "disagree": 0, "too_close_to_tell": 3}, "mean_difference": 0.192, "mean_absolute_difference_as_percent_of_the_mean_size": 13.4, "mean_absolute_difference_in_changes_between_members_as_percent_of_their_mean_size": 19.9}, "optB88-vdW against r²SCAN+rVV10": {"on_each_member's_sign": {"agree": 10, "disagree": 0}, "on_each_pair's_order": {"agree": 41, "disagree": 1, "too_close_to_tell": 3}, "mean_difference": 0.054, "mean_absolute_difference_as_percent_of_the_mean_size": 8.7, "mean_absolute_difference_in_changes_between_members_as_percent_of_their_mean_size": 33.6}, "HSE06-D3(BJ) against r²SCAN+rVV10": {"on_each_member's_sign": {"agree": 5, "disagree": 0}, "on_each_pair's_order": {"agree": 9, "disagree": 0, "too_close_to_tell": 1}, "mean_difference": -0.014, "mean_absolute_difference_as_percent_of_the_mean_size": 2.9, "mean_absolute_difference_in_changes_between_members_as_percent_of_their_mean_size": 15.6}, "ωB97M-V against r²SCAN+rVV10": {"on_each_member's_sign": {"agree": 5, "disagree": 0}, "on_each_pair's_order": {"agree": 9, "disagree": 0, "too_close_to_tell": 1}, "mean_difference": 0.024, "mean_absolute_difference_as_percent_of_the_mean_size": 2.4, "mean_absolute_difference_in_changes_between_members_as_percent_of_their_mean_size": 13.8}}}, {"quantity": "the energy of the fastest reaction's top, from the reactants, in eV", "methods_and_checks": ["Plane-wave PAW DFT on slabs in the DFT code. Learned potentials proposed the structures, r²SCAN+rVV10 converged them, and any other method is a single point on those. Energies have no zero-point terms. The fastest of the searched reactions is taken for each member, by transition-state theory at 250 °C and 10 Pa, so its sort can change along the series. No rate can exceed the gas's collisions with a site. A star marks what is bound to the surface, and an amorphous face is one small patch, whose sites may not be typical. A product can fall back until its by-product leaves, or until a further step uses it up, which is assumed to take a second. An H atom that splits off an arriving molecule on a metal is assumed not to return. This method's transition states missed our check against measurements: r²SCAN+rVV10 put 18 of 19, mostly of small molecules on silicon and metals, lower against the gas than experiments do, and was off by 0.38 eV on average (76% of their mean size, or 3.7 decades in a rate at 250 °C), and rev-vdW-DF2 by 0.30 eV (59%). A second check judged r²SCAN+rVV10's mean errors by pass marks that we fixed beforehand. Its measurements are mostly of small molecules, and its desorptions mostly of weakly bound ones, near 200 K. The 55 free-energy barriers to desorption from metals were 22% off, mostly too high, which passes, but is no better than guessing one value for all (rev-vdW-DF2 was 30% off, mostly too low, and misses). Without Au and Ag r²SCAN+rVV10's error is 32%, which would miss. The 31 on bare oxides and graphite were 18% off, which passes (rev-vdW-DF2 was 29% off, and misses). The 20 prefactors of desorption were 1.5 decades off, mostly too high, which only just passes, but is no better than guessing one value for all. The 16 free-energy barriers to a first reaction on metals were 26% off, mostly too low, which misses (rev-vdW-DF2 was 26% off, mostly too low, and misses). The 14 free-energy barriers to a layer's decomposition on metals were 51% off, mostly too high, which misses, and is no better than guessing one value for all (rev-vdW-DF2 was 50% off, and misses). The worst was four times too high, in a perfect layer that left its fragments no free site, and 3 more layers gave no value. The 10 chances that a precursor reacts at a collision were 4.2 decades off, too high in 8, which misses, and is no better than guessing one value for all (rev-vdW-DF2 was 4.0 decades off, too high in 8, and misses). About half of those references are our estimates from the dose that saturates a face, whereas the calculation is for its best site. The 12 chances that H₂ or CH₄ reacts at a collision with a metal were 1.6 decades off, too high in 12, which passes (rev-vdW-DF2 was 1.0 decades off, too high in 10, and passes). The 43 full layers' densities were 27% off, which misses. On metals the outcome was right for 42 of 43 molecules that react on heating, and 18 of 27 that leave whole, which misses. Another 5 of its slowest cases hadn't ended. No rate was checked for a precursor of Mo, Ru or Hf, on a native oxide, or for any precursor on a layer. These are calculated steps on ideal slabs, and no forecast of whether or where a film grows, even where the methods agree. A rule that we built on such steps called 22 of 50 published cases of selective deposition rightly (44%), where always saying “no selectivity” gets 25."], "members": [{"member": "amorphous Al₂O₃ with 7.2 OH per nm²", "note": "OH* + nPrCOOH → C₄H₇O₂* + H₂O. In r²SCAN+rVV10 its products lie 0.24 eV above that top, which can matter more to its rate.", "r²SCAN+rVV10": -1.0, "rev-vdW-DF2": -0.88, "optB88-vdW": -1.04, "HSE06-D3(BJ)": -0.98, "ωB97M-V": -0.97}, {"member": "amorphous HfO₂ with 6.7 OH per nm²", "note": "OH* + nPrCOOH → C₄H₇O₂* + H₂O. In r²SCAN+rVV10 its products lie 0.64 eV above that top, which can matter more to its rate.", "r²SCAN+rVV10": -1.43, "rev-vdW-DF2": -1.17, "optB88-vdW": -1.38, "HSE06-D3(BJ)": -1.42, "ωB97M-V": -1.37}, {"member": "amorphous SiO₂ with 4.1 OH per nm²", "note": "OH* + nPrCOOH → C₄H₇O₂* + H₂O.", "r²SCAN+rVV10": -0.23, "rev-vdW-DF2": -0.18, "optB88-vdW": -0.35, "HSE06-D3(BJ)": -0.22, "ωB97M-V": -0.14}, {"member": "amorphous Si₃N₄ with 4.3 NH₂ and 4.3 NH per nm²", "note": "NH₂* + nPrCOOH → C₄H₇O₂* + NH₃. Another reaction is quicker, but mostly turns back (nPrCOOH → C₄H₇O₂* + H*, by O–H scission, opening one of the face's Si–N bonds).", "r²SCAN+rVV10": -0.23, "rev-vdW-DF2": -0.13, "optB88-vdW": -0.3, "HSE06-D3(BJ)": -0.19, "ωB97M-V": -0.21}, {"member": "bare Cu(111)", "note": "nPrCOOH → C₄H₇O₂* + H*, by O–H scission.", "r²SCAN+rVV10": -0.15, "rev-vdW-DF2": 0.14, "optB88-vdW": 0.06}, {"member": "bare Mo(110)", "note": "nPrCOOH → C₄H₇O* + O* + H*, in which further bonds part too. Bonds other than its own changed too, and the energies include that.", "r²SCAN+rVV10": -1.58, "rev-vdW-DF2": -1.33, "optB88-vdW": -1.32}, {"member": "bare Ru(0001)", "note": "nPrCOOH → C₄H₇O₂* + H*, by C–H scission.", "r²SCAN+rVV10": -1.03, "rev-vdW-DF2": -0.66, "optB88-vdW": -0.57}, {"member": "bare TiN(100)", "note": "nPrCOOH → C₄H₇O₂* + H*, by O–H scission, with the H going to the face's N.", "r²SCAN+rVV10": -1.32, "rev-vdW-DF2": -1.11, "optB88-vdW": -1.23}, {"member": "bare W(110)", "note": "nPrCOOH → C₄H₇O* + O* + H*, in which further bonds part too. Bonds other than its own changed too, and the energies include that. The bound molecule has a bond far longer than in the gas (C–O, by 21%), so it's only loosely called whole.", "r²SCAN+rVV10": -1.65, "rev-vdW-DF2": -1.33, "optB88-vdW": -1.31}, {"member": "methylated amorphous SiO₂ (a model of SiOCH), with 2.8 Si–CH₃ and 1.4 OH per nm²", "note": "OH* + nPrCOOH → C₄H₇O₂* + H₂O.", "r²SCAN+rVV10": -0.15, "rev-vdW-DF2": -0.08, "optB88-vdW": -0.26, "HSE06-D3(BJ)": -0.13, "ωB97M-V": -0.07}], "agreement": {"margin": 0.03, "all methods": {"on_each_member's_sign": {"agree": 9, "disagree": 1}, "on_each_pair's_order": {"agree": 39, "disagree": 3, "too_close_to_tell": 3}}, "rev-vdW-DF2 against r²SCAN+rVV10": {"on_each_member's_sign": {"agree": 9, "disagree": 1}, "on_each_pair's_order": {"agree": 41, "disagree": 0, "too_close_to_tell": 4}, "mean_difference": 0.204, "mean_absolute_difference_as_percent_of_the_mean_size": 23.3, "mean_absolute_difference_in_changes_between_members_as_percent_of_their_mean_size": 18.4}, "optB88-vdW against r²SCAN+rVV10": {"on_each_member's_sign": {"agree": 9, "disagree": 1}, "on_each_pair's_order": {"agree": 39, "disagree": 2, "too_close_to_tell": 4}, "mean_difference": 0.107, "mean_absolute_difference_as_percent_of_the_mean_size": 20.0, "mean_absolute_difference_in_changes_between_members_as_percent_of_their_mean_size": 32.9}, "HSE06-D3(BJ) against r²SCAN+rVV10": {"on_each_member's_sign": {"agree": 5, "disagree": 0}, "on_each_pair's_order": {"agree": 9, "disagree": 0, "too_close_to_tell": 1}, "mean_difference": 0.02, "mean_absolute_difference_as_percent_of_the_mean_size": 3.3, "mean_absolute_difference_in_changes_between_members_as_percent_of_their_mean_size": 2.1}, "ωB97M-V against r²SCAN+rVV10": {"on_each_member's_sign": {"agree": 5, "disagree": 0}, "on_each_pair's_order": {"agree": 9, "disagree": 0, "too_close_to_tell": 1}, "mean_difference": 0.056, "mean_absolute_difference_as_percent_of_the_mean_size": 9.2, "mean_absolute_difference_in_changes_between_members_as_percent_of_their_mean_size": 5.7}}}, {"quantity": "the fastest reaction's barrier from the bound molecule, in eV", "methods_and_checks": ["Plane-wave PAW DFT on slabs in the DFT code. Learned potentials proposed the structures, r²SCAN+rVV10 converged them, and any other method is a single point on those. Energies have no zero-point terms. The fastest of the searched reactions is taken for each member, by transition-state theory at 250 °C and 10 Pa, so its sort can change along the series. No rate can exceed the gas's collisions with a site. A star marks what is bound to the surface, and an amorphous face is one small patch, whose sites may not be typical. A product can fall back until its by-product leaves, or until a further step uses it up, which is assumed to take a second. An H atom that splits off an arriving molecule on a metal is assumed not to return. This method's transition states missed our check against measurements: r²SCAN+rVV10 put 18 of 19, mostly of small molecules on silicon and metals, lower against the gas than experiments do, and was off by 0.38 eV on average (76% of their mean size, or 3.7 decades in a rate at 250 °C), and rev-vdW-DF2 by 0.30 eV (59%). A second check judged r²SCAN+rVV10's mean errors by pass marks that we fixed beforehand. Its measurements are mostly of small molecules, and its desorptions mostly of weakly bound ones, near 200 K. The 55 free-energy barriers to desorption from metals were 22% off, mostly too high, which passes, but is no better than guessing one value for all (rev-vdW-DF2 was 30% off, mostly too low, and misses). Without Au and Ag r²SCAN+rVV10's error is 32%, which would miss. The 31 on bare oxides and graphite were 18% off, which passes (rev-vdW-DF2 was 29% off, and misses). The 20 prefactors of desorption were 1.5 decades off, mostly too high, which only just passes, but is no better than guessing one value for all. The 16 free-energy barriers to a first reaction on metals were 26% off, mostly too low, which misses (rev-vdW-DF2 was 26% off, mostly too low, and misses). The 14 free-energy barriers to a layer's decomposition on metals were 51% off, mostly too high, which misses, and is no better than guessing one value for all (rev-vdW-DF2 was 50% off, and misses). The worst was four times too high, in a perfect layer that left its fragments no free site, and 3 more layers gave no value. The 10 chances that a precursor reacts at a collision were 4.2 decades off, too high in 8, which misses, and is no better than guessing one value for all (rev-vdW-DF2 was 4.0 decades off, too high in 8, and misses). About half of those references are our estimates from the dose that saturates a face, whereas the calculation is for its best site. The 12 chances that H₂ or CH₄ reacts at a collision with a metal were 1.6 decades off, too high in 12, which passes (rev-vdW-DF2 was 1.0 decades off, too high in 10, and passes). The 43 full layers' densities were 27% off, which misses. On metals the outcome was right for 42 of 43 molecules that react on heating, and 18 of 27 that leave whole, which misses. Another 5 of its slowest cases hadn't ended. No rate was checked for a precursor of Mo, Ru or Hf, on a native oxide, or for any precursor on a layer. These are calculated steps on ideal slabs, and no forecast of whether or where a film grows, even where the methods agree. A rule that we built on such steps called 22 of 50 published cases of selective deposition rightly (44%), where always saying “no selectivity” gets 25."], "members": [{"member": "amorphous Al₂O₃ with 7.2 OH per nm²", "note": "OH* + nPrCOOH → C₄H₇O₂* + H₂O. In r²SCAN+rVV10 its products lie 0.24 eV above that top, which can matter more to its rate.", "rev-vdW-DF2": 0.52, "optB88-vdW": 0.52, "HSE06-D3(BJ)": 0.52, "ωB97M-V": 0.51}, {"member": "amorphous HfO₂ with 6.7 OH per nm²", "note": "OH* + nPrCOOH → C₄H₇O₂* + H₂O. In r²SCAN+rVV10 its products lie 0.64 eV above that top, which can matter more to its rate.", "r²SCAN+rVV10": 0.17, "rev-vdW-DF2": 0.16, "optB88-vdW": 0.18, "HSE06-D3(BJ)": 0.18, "ωB97M-V": 0.25}, {"member": "amorphous SiO₂ with 4.1 OH per nm²", "note": "OH* + nPrCOOH → C₄H₇O₂* + H₂O.", "r²SCAN+rVV10": 1.1, "rev-vdW-DF2": 1.06, "optB88-vdW": 1.14, "HSE06-D3(BJ)": 1.14, "ωB97M-V": 1.17}, {"member": "amorphous Si₃N₄ with 4.3 NH₂ and 4.3 NH per nm²", "note": "NH₂* + nPrCOOH → C₄H₇O₂* + NH₃. Another reaction is quicker, but mostly turns back (nPrCOOH → C₄H₇O₂* + H*, by O–H scission, opening one of the face's Si–N bonds).", "r²SCAN+rVV10": 0.89, "rev-vdW-DF2": 0.9, "optB88-vdW": 0.88, "HSE06-D3(BJ)": 1.0, "ωB97M-V": 0.87}, {"member": "bare Cu(111)", "note": "nPrCOOH → C₄H₇O₂* + H*, by O–H scission.", "r²SCAN+rVV10": 0.67, "rev-vdW-DF2": 0.73, "optB88-vdW": 0.75}, {"member": "bare Mo(110)", "note": "nPrCOOH → C₄H₇O* + O* + H*, in which further bonds part too. Bonds other than its own changed too, and the energies include that.", "r²SCAN+rVV10": 0.48, "rev-vdW-DF2": 0.46, "optB88-vdW": 0.52}, {"member": "bare Ru(0001)", "note": "nPrCOOH → C₄H₇O₂* + H*, by C–H scission.", "rev-vdW-DF2": 0.38, "optB88-vdW": 0.54}, {"member": "bare TiN(100)", "note": "nPrCOOH → C₄H₇O₂* + H*, by O–H scission, with the H going to the face's N.", "r²SCAN+rVV10": 0.02, "rev-vdW-DF2": 0.02, "optB88-vdW": 0.04}, {"member": "bare W(110)", "note": "nPrCOOH → C₄H₇O* + O* + H*, in which further bonds part too. Bonds other than its own changed too, and the energies include that. The bound molecule has a bond far longer than in the gas (C–O, by 21%), so it's only loosely called whole.", "r²SCAN+rVV10": 0.61, "rev-vdW-DF2": 0.6, "optB88-vdW": 0.66}, {"member": "methylated amorphous SiO₂ (a model of SiOCH), with 2.8 Si–CH₃ and 1.4 OH per nm²", "note": "OH* + nPrCOOH → C₄H₇O₂* + H₂O.", "r²SCAN+rVV10": 0.82, "rev-vdW-DF2": 0.83, "optB88-vdW": 0.87, "HSE06-D3(BJ)": 0.87, "ωB97M-V": 0.9}]}, {"quantity": "the fastest reaction's effective free-energy barrier G at 250 °C and 10 Pa, in eV, such that its rate for a site is (kT/h) exp(−G/kT)", "methods_and_checks": ["Plane-wave PAW DFT on slabs in the DFT code. Learned potentials proposed the structures, r²SCAN+rVV10 converged them, and any other method is a single point on those. Energies have no zero-point terms. The fastest of the searched reactions is taken for each member, by transition-state theory at 250 °C and 10 Pa, so its sort can change along the series. No rate can exceed the gas's collisions with a site. A star marks what is bound to the surface, and an amorphous face is one small patch, whose sites may not be typical. A product can fall back until its by-product leaves, or until a further step uses it up, which is assumed to take a second. An H atom that splits off an arriving molecule on a metal is assumed not to return. This method's transition states missed our check against measurements: r²SCAN+rVV10 put 18 of 19, mostly of small molecules on silicon and metals, lower against the gas than experiments do, and was off by 0.38 eV on average (76% of their mean size, or 3.7 decades in a rate at 250 °C), and rev-vdW-DF2 by 0.30 eV (59%). A second check judged r²SCAN+rVV10's mean errors by pass marks that we fixed beforehand. Its measurements are mostly of small molecules, and its desorptions mostly of weakly bound ones, near 200 K. The 55 free-energy barriers to desorption from metals were 22% off, mostly too high, which passes, but is no better than guessing one value for all (rev-vdW-DF2 was 30% off, mostly too low, and misses). Without Au and Ag r²SCAN+rVV10's error is 32%, which would miss. The 31 on bare oxides and graphite were 18% off, which passes (rev-vdW-DF2 was 29% off, and misses). The 20 prefactors of desorption were 1.5 decades off, mostly too high, which only just passes, but is no better than guessing one value for all. The 16 free-energy barriers to a first reaction on metals were 26% off, mostly too low, which misses (rev-vdW-DF2 was 26% off, mostly too low, and misses). The 14 free-energy barriers to a layer's decomposition on metals were 51% off, mostly too high, which misses, and is no better than guessing one value for all (rev-vdW-DF2 was 50% off, and misses). The worst was four times too high, in a perfect layer that left its fragments no free site, and 3 more layers gave no value. The 10 chances that a precursor reacts at a collision were 4.2 decades off, too high in 8, which misses, and is no better than guessing one value for all (rev-vdW-DF2 was 4.0 decades off, too high in 8, and misses). About half of those references are our estimates from the dose that saturates a face, whereas the calculation is for its best site. The 12 chances that H₂ or CH₄ reacts at a collision with a metal were 1.6 decades off, too high in 12, which passes (rev-vdW-DF2 was 1.0 decades off, too high in 10, and passes). The 43 full layers' densities were 27% off, which misses. On metals the outcome was right for 42 of 43 molecules that react on heating, and 18 of 27 that leave whole, which misses. Another 5 of its slowest cases hadn't ended. No rate was checked for a precursor of Mo, Ru or Hf, on a native oxide, or for any precursor on a layer. These are calculated steps on ideal slabs, and no forecast of whether or where a film grows, even where the methods agree. A rule that we built on such steps called 22 of 50 published cases of selective deposition rightly (44%), where always saying “no selectivity” gets 25."], "members": [{"member": "amorphous Al₂O₃ with 7.2 OH per nm²", "note": "OH* + nPrCOOH → C₄H₇O₂* + H₂O. In r²SCAN+rVV10 its products lie 0.24 eV above that top, which can matter more to its rate. In r²SCAN+rVV10 that rate is 10^4.4 s⁻¹.", "r²SCAN+rVV10": 0.9, "rev-vdW-DF2": 0.9, "optB88-vdW": 0.9, "HSE06-D3(BJ)": 0.9, "ωB97M-V": 0.9}, {"member": "amorphous HfO₂ with 6.7 OH per nm²", "note": "OH* + nPrCOOH → C₄H₇O₂* + H₂O. In r²SCAN+rVV10 its products lie 0.64 eV above that top, which can matter more to its rate. In r²SCAN+rVV10 that rate is 10^4.4 s⁻¹.", "r²SCAN+rVV10": 0.9, "rev-vdW-DF2": 0.9, "optB88-vdW": 0.9, "HSE06-D3(BJ)": 0.9, "ωB97M-V": 0.9}, {"member": "amorphous SiO₂ with 4.1 OH per nm²", "note": "OH* + nPrCOOH → C₄H₇O₂* + H₂O. In r²SCAN+rVV10 that rate is 10^0.4 s⁻¹.", "r²SCAN+rVV10": 1.31, "rev-vdW-DF2": 1.36, "optB88-vdW": 1.2, "HSE06-D3(BJ)": 1.32, "ωB97M-V": 1.4}, {"member": "amorphous Si₃N₄ with 4.3 NH₂ and 4.3 NH per nm²", "note": "NH₂* + nPrCOOH → C₄H₇O₂* + NH₃. Another reaction is quicker, but mostly turns back (nPrCOOH → C₄H₇O₂* + H*, by O–H scission, opening one of the face's Si–N bonds). In r²SCAN+rVV10 that rate is 10^0.4 s⁻¹.", "r²SCAN+rVV10": 1.31, "rev-vdW-DF2": 1.42, "optB88-vdW": 1.24, "HSE06-D3(BJ)": 1.36, "ωB97M-V": 1.33}, {"member": "bare Cu(111)", "note": "nPrCOOH → C₄H₇O₂* + H*, by O–H scission. In r²SCAN+rVV10 that rate is 10^2.9 s⁻¹. By r²SCAN+rVV10 at 250 °C its H could return within a second, so its rate holds only if that H is carried off.", "r²SCAN+rVV10": 1.06, "rev-vdW-DF2": 1.35, "optB88-vdW": 1.27}, {"member": "bare Mo(110)", "note": "nPrCOOH → C₄H₇O* + O* + H*, in which further bonds part too. Bonds other than its own changed too, and the energies include that. In r²SCAN+rVV10 that rate is 10^4.4 s⁻¹. Even unreacted, the molecule stays bound for over a second.", "r²SCAN+rVV10": 0.9, "rev-vdW-DF2": 0.9, "optB88-vdW": 0.9}, {"member": "bare Ru(0001)", "note": "nPrCOOH → C₄H₇O₂* + H*, by C–H scission. In r²SCAN+rVV10 that rate is 10^4.4 s⁻¹.", "r²SCAN+rVV10": 0.9, "rev-vdW-DF2": 0.9, "optB88-vdW": 0.9}, {"member": "bare TiN(100)", "note": "nPrCOOH → C₄H₇O₂* + H*, by O–H scission, with the H going to the face's N. In r²SCAN+rVV10 that rate is 10^4.0 s⁻¹.", "r²SCAN+rVV10": 0.94, "rev-vdW-DF2": 1.22, "optB88-vdW": 1.06}, {"member": "bare W(110)", "note": "nPrCOOH → C₄H₇O* + O* + H*, in which further bonds part too. Bonds other than its own changed too, and the energies include that. In r²SCAN+rVV10 that rate is 10^4.4 s⁻¹. Even unreacted, the molecule stays bound for over a second. The bound molecule has a bond far longer than in the gas (C–O, by 21%), so it's only loosely called whole.", "r²SCAN+rVV10": 0.9, "rev-vdW-DF2": 0.9, "optB88-vdW": 0.9}, {"member": "methylated amorphous SiO₂ (a model of SiOCH), with 2.8 Si–CH₃ and 1.4 OH per nm²", "note": "OH* + nPrCOOH → C₄H₇O₂* + H₂O. In r²SCAN+rVV10 that rate is 10^-0.3 s⁻¹.", "r²SCAN+rVV10": 1.38, "rev-vdW-DF2": 1.45, "optB88-vdW": 1.27, "HSE06-D3(BJ)": 1.4, "ωB97M-V": 1.45}], "agreement": {"margin": 0.05, "all methods": {"on_each_member's_sign": {"agree": 10, "disagree": 0}, "on_each_pair's_order": {"agree": 24, "disagree": 2, "too_close_to_tell": 19}}, "rev-vdW-DF2 against r²SCAN+rVV10": {"on_each_member's_sign": {"agree": 10, "disagree": 0}, "on_each_pair's_order": {"agree": 27, "disagree": 0, "too_close_to_tell": 18}, "mean_difference": 0.08, "mean_absolute_difference_as_percent_of_the_mean_size": 7.6, "mean_absolute_difference_in_changes_between_members_as_percent_of_their_mean_size": 55.1}, "optB88-vdW against r²SCAN+rVV10": {"on_each_member's_sign": {"agree": 10, "disagree": 0}, "on_each_pair's_order": {"agree": 25, "disagree": 1, "too_close_to_tell": 19}, "mean_difference": 0.004, "mean_absolute_difference_as_percent_of_the_mean_size": 5.9, "mean_absolute_difference_in_changes_between_members_as_percent_of_their_mean_size": 49.6}, "HSE06-D3(BJ) against r²SCAN+rVV10": {"on_each_member's_sign": {"agree": 5, "disagree": 0}, "on_each_pair's_order": {"agree": 7, "disagree": 0, "too_close_to_tell": 3}, "mean_difference": 0.016, "mean_absolute_difference_as_percent_of_the_mean_size": 1.4, "mean_absolute_difference_in_changes_between_members_as_percent_of_their_mean_size": 8.8}, "ωB97M-V against r²SCAN+rVV10": {"on_each_member's_sign": {"agree": 5, "disagree": 0}, "on_each_pair's_order": {"agree": 7, "disagree": 0, "too_close_to_tell": 3}, "mean_difference": 0.036, "mean_absolute_difference_as_percent_of_the_mean_size": 3.1, "mean_absolute_difference_in_changes_between_members_as_percent_of_their_mean_size": 18.2}}}]}